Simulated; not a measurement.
{"formula": "Cu2ZnSnSe3S", "space_group": "P1", "property": "surface energy and band edges", "of": {"face": "(1 0 -1)", "terminations": ["Cu, with S at 0.53 Å beneath it as cut", "Se, with Zn at 0.70 Å, Se at 1.37 Å and Sn at 2.03 Å beneath it as cut"]}, "method": {"name": "r²SCAN on a slab", "program": "dft"}, "notes": ["The cut breaks 8.5 Cu–Se (2.42 to 2.43 Å) and 2.8 Zn–S (2.35 Å) bonds per nm², for the two new faces together.", "The slab's two sides differ, so its energy and stress are their means, and any pair of numbers is in the order of the terminations.", "The slab is bare and stoichiometric. A learned potential (PET-OMat) chose its cut.", "The values leave out spin–orbit coupling.", "The remaining notes are on the crystal's structure and ground state.", "r²SCAN puts Cu's and Ag's filled d levels too high, so such a compound's gap is typically 0.6 to 1.1 eV too narrow, and can close."], "caution": "Some of these results are doubtful; see the notes after them.", "structure": {"cell": {"a": 5.625, "b": 5.627, "c": 6.872, "alpha": 114.05, "beta": 113.9, "gamma": 90.16}, "sites": [["Cu", "1a", 0, 0, 0], ["Cu", "1a", 0.2953, 0.7635, 0.5282], ["Zn", "1a", 0.5277, 0.4827, 0.0084], ["Sn", "1a", 0.7702, 0.2402, 0.5157], ["Se", "1a", 0.1623, 0.6411, 0.7755], ["Se", "1a", 0.3739, 0.373, 0.2542], ["Se", "1a", 0.9134, 0.8537, 0.2547], ["S", "1a", 0.6448, 0.1129, 0.7714]], "relaxed_in": "r²SCAN", "starting_structure": "a calculated one from the Materials Project", "slab": {"atoms": 32, "thickness_A": 20.1, "surface_cell": {"a": 5.63, "b": 6.89, "gamma": 114.1}}}, "values": {"mean_surface_energy_J_per_m2": null, "ionisation_energy_eV": null, "electron_affinity_eV": null}, "ground_state": {"method": "r²SCAN", "program": "dft", "energy_above_hull_meV_per_atom": 16, "magnetic_order": "none"}, "notes_on_the_results": {"notes": ["As cut, the slab seems to have an electric field inside, from a polar cut or from charge that passes between its sides, and it wasn't relaxed. Another termination of this face needn't have one. Such a field tilts a slab's levels, and makes its energy depend on its thickness. So its figures are unreliable, and none is given as a value."], "on_the_method": {"known_error": "None applies, since it gives no value."}}, "run_times": {"this_property": ["The learned potential PET-OMat, first guess at the structure, which DFT may not use (8 atoms): 15 s on 4 vCPUs (AMD EPYC).", "The learned potential PET-OMat, screening and relaxations of candidate slabs, 6 runs (at most 128 atoms): from 37 s (1 face) to 2.5 min (14 faces) on 16 vCPUs, summing to 7.2 min.", "r²SCAN single point, 34 runs: from 22 s (16 atoms, 105 k-points) to 5.3 min (64 atoms, 48 k-points, cell with vacuum) on 16 vCPUs (AMD EPYC), summing to 68 min.", "r²SCAN single point, 8 runs: from 22 s (8 atoms, 150 k-points) to 59 s (24 atoms, 9 k-points, cell with vacuum) on 4 vCPUs (AMD EPYC), summing to 4.7 min.", "r²SCAN relaxation in a fixed cell, 6 runs (cell with vacuum): from 45 s (24 atoms, 16 k-points, 5 steps) to 3.4 min (40 atoms, 36 k-points, 5 steps) on 16 vCPUs (AMD EPYC), summing to 10 min.", "HSE06 single point with band energies, 2 runs (8 atoms, 100 k-points): 54 s (bands at 7 k-points) and 57 s (bands at 2 k-points) on 16 vCPUs (AMD EPYC).", "HSE06 single point, 3 runs: from 3.0 min (8 atoms, 100 k-points) to 11 min (24 atoms, 9 k-points, cell with vacuum) on 16 vCPUs (AMD EPYC), summing to 25 min.", "r²SCAN single point with band energies, 2 runs (8 atoms, bands at 1 k-point): 20 s (100 k-points) and 22 s (5×5×5 k-mesh) on 4 vCPUs (AMD EPYC).", "Together these used 30 vCPU-hours.", "These runs were for 11 cuts of its faces together."]}}